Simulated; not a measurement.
{"formula": "C14H14ClN", "space_group": "P-1", "property": "effective masses", "method": {"name": "r²SCAN+rVV10 without spin–orbit coupling or phonons, as the bare bands' conductivity masses, averaged over each edge's carriers at 300 K", "program": "The DFT code and BoltzTraP2 26.3.1"}, "notes": ["A carrier's mass is the harmonic mean over directions.", "The distance to the next band is the least at one k-point, among the states within 0.1 eV of the edge.", "Coordinates of k are in the reciprocal axes of the conventional cell.", "The remaining notes are on the crystal's structure and ground state.", "In a crystal of molecules, the gap in r²SCAN+rVV10 was typically 35 to 45% narrower than by G₀W₀ in our tests."], "caution": "Some of these results are doubtful; see the notes after them.", "structure": {"cell": {"a": 7.926, "b": 8.458, "c": 8.857, "alpha": 93.09, "beta": 94.78, "gamma": 113.97}, "sites": [["C", "2i", -0.0105, 0.1654, 0.1551], ["C", "2i", 0.0304, 0.1572, 0.3073], ["C", "2i", 0.1332, 0.2346, 0.0622], ["C", "2i", 0.2087, 0.7979, 0.3549], ["C", "2i", 0.2168, 0.2173, 0.3728], ["C", "2i", 0.2296, 0.6406, 0.4195], ["C", "2i", 0.2761, 0.8346, 0.1991], ["C", "2i", 0.316, 0.2914, 0.1222], ["C", "2i", 0.3622, 0.2828, 0.278], ["C", "2i", 0.4196, 0.681, 0.4974], ["C", "2i", 0.4226, 0.2589, 0.5861], ["C", "2i", 0.4469, 0.2477, 0.7546], ["C", "2i", 0.4548, 0.6674, 0.6501], ["C", "2i", 0.4842, 0.8892, 0.1968], ["H", "2i", 0.0772, 0.8972, 0.6188], ["H", "2i", 0.0618, 0.7747, 0.3477], ["H", "2i", 0.1539, 0.8808, 0.894], ["H", "2i", 0.0992, 0.2414, 0.9423], ["H", "2i", 0.1295, 0.59, 0.5008], ["H", "2i", 0.193, 0.5367, 0.327], ["H", "2i", 0.2013, 0.7174, 0.1195], ["H", "2i", 0.2386, 0.9364, 0.1561], ["H", "2i", 0.2831, 0.9135, 0.4356], ["H", "2i", 0.3109, 0.2187, 0.7925], ["H", "2i", 0.4263, 0.3426, 0.0504], ["H", "2i", 0.4379, -0.0117, 0.7314], ["H", "2i", 0.4562, 0.6251, 0.1891], ["H", "2i", 0.482, 0.0853, 0.9193], ["N", "2i", 0.25, 0.2102, 0.5243], ["Cl", "2i", 0.2737, 0.5907, 0.7631]], "relaxed_in": "r²SCAN+rVV10", "starting_structure": "a measured one from the Crystallography Open Database"}, "values": {"electron_mass_mₑ": 2.8, "electron_masses_by_direction_mₑ": {"at 7° from [111]": 1.1, "at 18° from [1−1−1]": 6.0, "at 19° from [11−1]": 38}, "electron_density_of_states_mass_mₑ": 4.5, "effective_density_of_conduction_states_at_300_K_per_cm3": 2.4e+20, "conduction_bottom_at": "zone-boundary point k = (0, 0.5, 0)", "distance_to_the_next_conduction_band_eV": 0.24, "hole_mass_mₑ": 5.4, "hole_masses_by_direction_mₑ": {"at 22° from the normal to the bc plane": 2.7, "at 9° from [1−1−1]": 6.3, "at 13° from [01−1]": 35}, "hole_density_of_states_mass_mₑ": 7.0, "effective_density_of_valence_states_at_300_K_per_cm3": 4.7e+20, "valence_top_at": "near k = (−0.47, 0.23, 0.27)", "distance_to_the_next_valence_band_eV": 0.02}, "ground_state": {"method": "r²SCAN+rVV10", "program": "dft", "energy_above_hull_meV_per_atom": 176, "magnetic_order": "none"}, "notes_on_the_results": {"notes": ["The remaining notes are on the crystal's structure and ground state.", "Its volume ends 9% smaller than in the measured structure from which it began. The calculation leaves out thermal and zero-point expansion."], "on_the_method": {"known_error": "We have no test on crystals of molecules or on bands as narrow as its holes', whose masses depend strongly on the functional, and whose real carriers often hop as small polarons."}}, "run_times": {"this_property": ["r²SCAN+rVV10 single point with band energies, 6 runs (60 atoms, 3×3×3 k-mesh): from 8 s (bands at 1 k-point) to 48 s (bands at 320 k-points) on 16 vCPUs (AMD EPYC), summing to 2.8 min.", "BoltzTraP2, band interpolation and Boltzmann transport (60 atoms, 6 bands, 576 irreducible k-points): 5 s on 4 vCPUs (Intel Xeon).", "Together these used 44 vCPU-minutes."]}}